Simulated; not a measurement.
{"formula": "CaSb10O10S6", "space_group": "C2/c", "property": "Mössbauer parameters", "of": {"nucleus": "121Sb"}, "method": {"name": "r²SCAN", "program": "dft", "known_error": "In our tests its isomer shifts missed 16 measured ones by 0.5 mm/s on average, and its quadrupole couplings missed 83 measured ones of various elements, three of them Sb's, by 10% in the median."}, "notes": ["The parameters are for atoms at rest. Velocities are for the γ ray of 37.13 keV. The coupling is eQVzz, for the ground level's tabulated quadrupole moment Q of −543 mb (Stone, IAEA, INDC(NDS)-0833, 2021). A site's number counts its element's sites in the structure's order.", "The isomer shift is against InSb, from the density at the nucleus by a straight line that is fitted to the measured shifts of 16 sites. In our tests that line put InSb itself at +0.47 mm/s, and not at zero. How well it ranks similar crystals hasn't been tested.", "Spin–orbit coupling is left out, which can move the gradients at and beside Sb. In our tests it moved some heavy elements' by next to nothing, and Bi's in Bi₂Se₃ by over half.", "The remaining notes are on the crystal's structure and ground state.", "The gap in r²SCAN is typically 20 to 30% too narrow, by our tests."], "structure": {"cell": {"a": 25.599, "b": 5.721, "c": 17.142, "beta": 117.58}, "sites": [["Ca", "4e", 0, 0.0513, 0.25], ["Sb", "8f", 0.0484, 0.4932, 0.9096], ["Sb", "8f", 0.0601, 0.056, 0.0836], ["Sb", "8f", 0.097, 0.3885, 0.7501], ["Sb", "8f", 0.1638, 0.1131, 0.4503], ["Sb", "8f", 0.2261, 0.4095, 0.1324], ["O", "8f", 0.0242, 0.1698, 0.4815], ["O", "8f", 0.0298, 0.3844, 0.1796], ["O", "8f", 0.0438, 0.1439, 0.6637], ["O", "8f", 0.0615, 0.2808, 0.8251], ["O", "8f", 0.0824, 0.2451, 0.3717], ["S", "8f", 0.1723, 0.0722, 0.3119], ["S", "8f", 0.1751, 0.2533, 0.6417], ["S", "8f", 0.2043, 0.4836, 0.9742]], "relaxed_in": "r²SCAN", "starting_structure": "a measured one from the Crystallography Open Database"}, "values": {"sites": {"Sb1": {"isomer_shift_mm_per_s": -3.42, "quadrupole_coupling_mm_per_s": 17.01, "Vzz_1e21_V_per_m2": -38.8, "asymmetry": 0.14, "Vzz_axis": "at 46° to its shortest bond (to O)"}, "Sb2": {"isomer_shift_mm_per_s": -3.35, "quadrupole_coupling_mm_per_s": 17.04, "Vzz_1e21_V_per_m2": -38.9, "asymmetry": 0.44, "Vzz_axis": "at 56° to its shortest bond (to O)"}, "Sb3": {"isomer_shift_mm_per_s": -4.64, "quadrupole_coupling_mm_per_s": 15.61, "Vzz_1e21_V_per_m2": -35.6, "asymmetry": 0.28, "Vzz_axis": "at 46° to its shortest bond (to O)"}, "Sb4": {"isomer_shift_mm_per_s": -4.86, "quadrupole_coupling_mm_per_s": 12.16, "Vzz_1e21_V_per_m2": -27.7, "asymmetry": 0.43, "Vzz_axis": "at 61° to its shortest bond (to O)"}, "Sb5": {"isomer_shift_mm_per_s": -4.03, "quadrupole_coupling_mm_per_s": 13.27, "Vzz_1e21_V_per_m2": -30.3, "asymmetry": 0.5, "Vzz_axis": "at 35° to its shortest bond (to S)"}}, "mean_isomer_shift_mm_per_s": -4.06}, "ground_state": {"method": "r²SCAN", "program": "dft", "energy_above_hull_meV_per_atom": 0, "magnetic_order": "none"}, "notes_on_the_results": {"notes": ["By Löwdin's projections, Sb1's valence shell holds 1.67 s and 1.92 p electrons, of which the p orbital along the axis of Vzz holds 0.88 electrons, and the two across it 0.52 each on average; Sb2's valence shell holds 1.69 s and 1.95 p electrons, of which the p orbital along the axis of Vzz holds 0.87 electrons, and the two across it 0.54 each on average; Sb3's valence shell holds 1.73 s and 1.91 p electrons, of which the p orbital along the axis of Vzz holds 0.83 electrons, and the two across it 0.54 each on average. These counts move charge from anions to cations, so they compare only between sites with like neighbours, and to about 0.03 electron. In our tests such counts followed large changes of a gradient, but not always those of about 10%. In a few test crystals an s electron was worth about −19 mm/s of shift, and a p electron +1."]}, "run_times": {"this_property": ["r²SCAN single point with electric field gradients (54 atoms, 40 k-points): 39 s on 16 vCPUs (AMD EPYC).", "r²SCAN single point (54 atoms, 40 k-points): 48 s on 16 vCPUs (AMD EPYC).", "Together these used 23 vCPU-minutes."]}}